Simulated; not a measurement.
{"formula": "CsLiLa2Se4", "space_group": "Cmcm", "property": "orbital make-up of the electronic states", "method": {"name": "r²SCAN+rVV10, with Löwdin's projections of the states", "program": "our DFT code", "known_error": "In our tests on 61 crystals, our DFT code and VASP agreed within 0.05 eV on a centre and 1 point on a share nine times in ten, but another choice of orbitals often changes a share by 10 to 60% of itself, and typically moves a centre by 0.1 eV, or by 0.3 for an early metal's d and 0.7 for a metal's p."}, "notes": ["Our DFT code projects the states on free atoms' orbitals, made orthogonal by Löwdin's method, and our own script averages over energy, so counts and shares are approximate.", "A shell's centre is the mean energy of the middle 80% of its filled states, over all its element's atoms, and its marks are the means around their 10% and 90% points. Its count includes its share of the bonds, so a formally empty shell has one too.", "Energies are from the valence-band top, and states are counted down to −12 eV, or −17 for Cs 5p, La 5d and Se 4p. A shell may have gaps between its marks, so its centre is a mean and needn't be a level. Weight in a distant band can pull a mark far out, and the centre too.", "The shares of the highest filled and the lowest empty state are means over any states that are degenerate with them. Those within 0.3 eV can differ, since a flatter band nearby can outweigh that state.", "The rest of the states lies in shells that aren't named, such as most elements' outer s, or in no orbital, as between the atoms. Most metals' empty p shells aren't projected on, so their neighbours' counts and shares take in part of that weight.", "The empty d shell of Cs isn't projected on, so the other atoms' shares take in part of that weight.", "The d shell of La is wide enough to take in part of the neighbours' states, so its weight in the filled states can be too high.", "The f shell of La is empty in the free atom, so its count is mixed in from other states, and its weight in the filled states depends much on the projection.", "r²SCAN puts the empty f levels of La too low, so their share of the lowest empty states can be too high.", "These states are calculated without spin–orbit coupling, which would split Cs 5p and Se 4p.", "The remaining notes are on the crystal's structure and ground state.", "The gap in r²SCAN+rVV10 is typically 20 to 30% too narrow, by our tests."], "values": {"filled_shells": {"Cs 5p": {"electrons_per_atom": 6.0, "centre_eV": -7.33, "lower_mark_eV": -7.5, "upper_mark_eV": -7.2}, "La 5d": {"electrons_per_atom": 1.8, "centre_eV": null, "lower_mark_eV": null, "upper_mark_eV": -0.8}, "La 4f": {"electrons_per_atom": 0.2, "centre_eV": -0.79, "lower_mark_eV": -3.4, "upper_mark_eV": -0.2}, "Se 4p": {"electrons_per_atom": 4.9, "centre_eV": -1.24, "lower_mark_eV": -2.3, "upper_mark_eV": -0.4}}, "shares_within_0.3_eV_of_the_valence_band_top_percent": {"Se 4p": 90, "La 4f": 4, "La 5d": 3, "the rest": 3}, "shares_within_0.3_eV_of_the_conduction_band_bottom_percent": {"La 5d": 75, "La 4f": 9, "Se 4p": 7, "the rest": 9}, "shares_of_the_highest_filled_state_percent": {"Se 4p": 92, "La 4f": 5, "La 5d": 1, "the rest": 3}, "shares_of_the_lowest_empty_state_percent": {"La 5d": 78, "Se 4p": 5, "La 4f": 5, "the rest": 12}}, "structure": {"cell": {"a": 4.414, "b": 14.864, "c": 15.086}, "sites": [["Cs", "4c", 0, 0.106, 0.25], ["Li", "4c", 0, 0.831, 0.25], ["La", "8f", 0, 0.3662, 0.0595], ["Se", "4a", 0, 0, 0], ["Se", "4c", 0, 0.4167, 0.25], ["Se", "8f", 0, 0.2596, 0.608]], "relaxed_in": "r²SCAN+rVV10", "starting_structure": "a calculated one from the Alexandria database"}, "ground_state": {"method": "r²SCAN+rVV10", "program": "our DFT code", "energy_above_hull_meV_per_atom": 0, "magnetic_order": "none"}, "notes_on_the_results": {"notes": ["Part of La 5d lies far down, among the s bands, which pull its lower mark down to −10.3 eV, and can pull its centre too, which comes out at −2.37 eV, so neither is given as a value.", "The highest energy at which Cs 5p holds most of the states is −7.12 eV, and the next band begins 4.50 eV above that."]}, "run_times": {"this_property": ["Our DFT code, r²SCAN+rVV10 single point with density of states (16 atoms, 108 k-points, 676-point k-mesh for the density of states): 99 s on 16 vCPUs (Intel Xeon)."]}}